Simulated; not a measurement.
{"formula": "Ag3OF2", "space_group": "C2/m", "property": "effective masses", "method": {"name": "r²SCAN without spin–orbit coupling or phonons, as the bare bands' conductivity masses, averaged over each edge's carriers at 300 K", "program": "The DFT code and BoltzTraP2 26.3.1", "known_error": "We have no test on magnets, whose masses depend strongly on the functional."}, "notes": ["A carrier's mass is the harmonic mean over directions.", "The distance to the next band is the least at one k-point, among the states within 0.1 eV of the edge.", "The moments are held in their order, which a real crystal may have lost at 300 K. Another order, even of nearly the same energy, can halve or double a heavy mass.", "The remaining notes are on the crystal's structure and ground state.", "r²SCAN can choose the wrong magnetic order, or give one to a crystal that really has none."], "caution": "Some of these results are doubtful; see the notes after them.", "structure": {"cell": {"a": 5.909, "b": 10.424, "c": 5.937, "beta": 112.17}, "sites": [["Ag", "2a", 0, 0, 0], ["Ag", "2d", 0, 0.5, 0.5], ["Ag", "4g", 0, 0.3498, 0], ["Ag", "4h", 0, 0.1422, 0.5], ["O", "4i", 0.3057, 0, 0.7489], ["F", "8j", 0.2134, 0.1929, 0.2371]], "relaxed_in": "r²SCAN", "starting_structure": "a calculated one from the Alexandria database"}, "values": {"electron_mass_mₑ": 1.0, "electron_masses_by_direction_mₑ": {"at 5° from [101]": 0.59, "at 4° from [10−1]": 1.3, "along b": 1.8}, "electron_density_of_states_mass_mₑ": 1.5, "effective_density_of_conduction_states_at_300_K_per_cm3": 4.6e+19, "distance_to_the_next_conduction_band_of_its_spin_eV": 0.08, "hole_mass_mₑ": 2.4, "hole_masses_by_direction_mₑ": {"normal to the ab plane": 1.2, "along b": 2.8, "along a": 8.4}, "hole_density_of_states_mass_mₑ": 4.0, "effective_density_of_valence_states_at_300_K_per_cm3": 2e+20, "distance_to_the_next_valence_band_of_its_spin_eV": 0.03}, "ground_state": {"method": "r²SCAN", "program": "dft", "energy_above_hull_meV_per_atom": 44, "magnetic_order": "antiferromagnetic"}, "notes_on_the_results": {"notes": ["The gap of these bands, 0.25 eV, is well under HSE06's, 1.27, so their edges may be other states than the real ones, or have other shapes.", "The magnetic cell is twice as large as the crystal's primitive cell. That folds the bands, so the next band can be the same one, brought from another wavevector.", "The remaining notes are on the crystal's structure and ground state.", "The crystal's relaxation began in space group Immm with 6 atoms in the primitive cell, and didn't keep that symmetry.", "Against the structure on which the magnetic orders were first compared, the lowest one's relaxation shifts atoms by up to 0.33 Å.", "Without a U, the gap in r²SCAN of a compound with moments on an open d shell can be several times too narrow."]}, "run_times": {"this_property": ["r²SCAN single point with band energies, 10 runs (24 atoms, 480 k-points, spin-polarised): from 72 s (bands at 47 k-points) to 2.6 min (bands at 53 k-points) on 16 vCPUs, summing to 19 min.", "BoltzTraP2, band interpolation and Boltzmann transport (24 atoms, 16 bands, 623 irreducible k-points): 49 s on 4 vCPUs (AMD EPYC).", "Together these used 5.2 vCPU-hours."]}}